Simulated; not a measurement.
{"formula": "MgAuZn11", "space_group": "C2/m", "property": "Bader charges", "method": {"name": "r²SCAN, with Bader's analysis of the density", "program": "our DFT code", "known_error": "In our tests on over 100 crystals, our DFT code's and VASP's mean charges of an element differed by 0.01 e in the median, and by about 0.3 e at most, in perchlorates, where our DFT code's match a calculation with all the electrons."}, "notes": ["Sites are numbered by element in the order of the structure's list, and are given only where an element's atoms differ by 0.05 e or more.", "A Bader charge is not an oxidation state: in a salt it's usually smaller, and in an alloy it also counts how the atoms share the space.", "Our own script averages the atoms' charges, and gives any maximum of the density on a bond between two like atoms of a non-metal or metalloid to those atoms.", "Electrons between the atoms, as in an electride, count as an atom's unless the density has a maximum there.", "The values leave out spin–orbit coupling."], "structure": {"cell": {"a": 5.299, "b": 12.519, "c": 6.597, "beta": 113.67}, "sites": [["Mg", "2a", 0, 0, 0], ["Au", "2c", 0, 0, 0.5], ["Zn", "2d", 0, 0.5, 0.5], ["Zn", "4e", 0.25, 0.25, 0], ["Zn", "8j", 0.0995, 0.3871, 0.2163], ["Zn", "8j", 0.1871, 0.1761, 0.3518]], "relaxed_in": "r²SCAN", "starting_structure": "a calculated one from the Alexandria database"}, "values": {"mean_charges_e": {"Mg": 1.6, "Au": -1.13, "Zn": -0.04}, "charges_of_unlike_sites_e": {"Zn1": 0.03, "Zn2": -0.14, "Zn3": -0.05, "Zn4": 0.0}, "mean_basin_volumes_Å3": {"Mg": 7.3, "Au": 22.9, "Zn": 15.5}}, "ground_state": {"method": "r²SCAN", "program": "our DFT code", "energy_above_hull_meV_per_atom": 52, "magnetic_order": "none"}, "run_times": {"this_property": ["Our DFT code, r²SCAN single point with Bader charges (13 atoms, 450 k-points): 36 s on 16 vCPUs (Intel Xeon)."]}}